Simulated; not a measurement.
{"conductor": "Mo (bcc)", "boundary": "Σ9 (114)[1-10] symmetric tilt boundary", "disorientation_deg": 38.9, "guest": "N", "series": ["The resistance that guests add to the Σ9 (114)[1-10] symmetric tilt boundary of Mo (bcc)", "The resistance that N adds to conductors' grain boundaries"], "method": "Landauer transmission at zero bias between two semi-infinite perfect crystals, from plane-wave PAW DFT in our DFT code, in r²SCAN, PBEsol and LAK (the meta-GGA of Lebeda, Aschebrock and Kümmel), all on one structure. The junction's potential comes from a slab of 67 atoms, with about 15 Å or more of each crystal, k-points that span 38 Å or more, a Gaussian smearing of 0.1 eV and no search for lower electronic states. The program then solved that slab again with Fermi–Dirac occupations at 300 K, on k-points that it chose for an error of 1% in the resistance (512 inequivalent ones in r²SCAN, where the table of runs counts the first run's). Each crystal's potential comes from a bulk run of its own. The plane waves fade out smoothly around 510 eV in r²SCAN, 480 eV in PBEsol and 570 eV in LAK. The conductance per area, G, is averaged over the electrons' energies at 300 K, with the atoms at rest, and is summed over 1,241 inequivalent k-points in r²SCAN, which the program refined. With G₁ and G₂ the perfect crystals' ballistic conductances, the specific resistance is 1/G − (1/G₁ + 1/G₂)/2, a formula that takes the arriving electrons' directions to be randomised. 1 fΩ m² is 10⁻¹⁵ Ω m². Those sizes and methods are of the cell with 4.75 guests per nm². The clean boundary has the same cutoffs, in its own repeat.", "structure_found_by": "The clean boundary is flat, ordered and at 0 K. 4,079 trials on interatomic potentials, ranked by the learned potential PET-MAD, proposed its forms. r²SCAN relaxed the best in a periodic bicrystal, whose boundaries are about 14 Å apart, and this is the lowest that ended soundly, or the simplest that ties with it. It was then set between two perfect crystals at r²SCAN's lattice, which were held at the offset of that bicrystal's grains, and r²SCAN relaxed the 20 Å between them again, in a slab with about 7 Å or more of each. At 1.19 guests per nm², a learned potential proposed the guest's sites, r²SCAN relaxed 8 of them, and the lowest sound one was taken. Each denser cell starts from that site in a smaller repeat, with no new search, so it needn't be the lowest form at its coverage, and whether it would form wasn't calculated. Every cell was relaxed as a bicrystal with guests at one of its two boundaries, whose grains could part and slide, and then between perfect crystals as the clean one was. The guests are an ordered array, and not a random one. The dilute guest had no moment over 0.1 μB, so no cell has spin.", "tests": "On 15 ordered grain boundaries in 11 conductors, 25 Å of each crystal in the slab changed the resistance by at most 0.5%. Relaxing a region about 10 Å thicker around each of those boundaries changed its resistance by at most 2%. As a second code, SIESTA with TBtrans repeated 200 of our smaller ordered boundaries in PBEsol, on the same structures and by the same formula. Of those, 95 had a guest, and 183 were drawn at random. It gave no result on 2 more. Our DFT code's whole resistance differed from SIESTA's by a median 1.3%, and by at most 20%. In seven null tests, in which the guest was the host's own atom in a shaken supercell, the resistance came within 1.5% of the clean boundary's, and our margin for a real change is twice that. Without the refined run, what the guests add in the main method moved by a median 0.2% of the clean boundary's resistance, and by at most 3%, in 51 cells of 19 cases. A null test at copper's coherent twin was then 3.6% off, so without that run the margin is 7% at a boundary that reflects under a tenth.", "lab_check": "We found no usable measurement of what a known amount of an impurity adds to a boundary's resistance. On elemental metals' clean boundaries this method missed its lab check, as in earlier studies, since real polycrystals resisted up to several times as much.", "the_dilute_site": {"about": "In r²SCAN, PBEsol and RPBE, on r²SCAN's structures, scaled to each method's lattice, at a fixed length and at 0 K. A negative energy favours the boundary over the guest's lowest site in the bulk. In 20 tests, twice the area moved such an energy by about 0.04 eV on average (3 to 6% of the mean size), and by 0.2 eV at most. The lab check above isn't of these energies.", "sort": "an added atom", "distance_from_the_boundary's_plane_A": 0.1, "segregation_energy_eV": {"r²SCAN": -2.25, "PBEsol": -2.26, "RPBE": -2.02}}, "by_coverage": [{"guests_per_nm2": 1.19, "guests'_spacing_along_their_rows_and_between_those_A": [8.9, 9.4], "results": {"r²SCAN": {"specific_resistance_fOhm_m2": 0.894, "conductance_per_fOhm_m2": 0.5857, "perfect_crystal's_ballistic_conductance_per_fOhm_m2": 1.23, "percent_of_channels_reflected": 52.4, "program's_estimate_of_the_k_sum's_error_in_the_conductance_percent": 0.8}, "PBEsol": {"specific_resistance_fOhm_m2": 0.845, "conductance_per_fOhm_m2": 0.6124, "perfect_crystal's_ballistic_conductance_per_fOhm_m2": 1.27, "percent_of_channels_reflected": 51.8, "program's_estimate_of_the_k_sum's_error_in_the_conductance_percent": 0.8}, "LAK": {"specific_resistance_fOhm_m2": 0.953, "conductance_per_fOhm_m2": 0.5567, "perfect_crystal's_ballistic_conductance_per_fOhm_m2": 1.19, "percent_of_channels_reflected": 53.0, "program's_estimate_of_the_k_sum's_error_in_the_conductance_percent": 0.9}}, "clean_boundary's_specific_resistance_fOhm_m2": {"r²SCAN": 0.891, "PBEsol": 0.842, "LAK": 0.956}, "added_resistance_fOhm_m2": {"r²SCAN": 0.003, "PBEsol": 0.004, "LAK": -0.004}, "added_as_percent_of_the_clean": {"r²SCAN": 0, "PBEsol": 0, "LAK": 0}, "agreement": "The change is within our margin of 3% in every method.", "in_r²SCAN": {"guest's_neighbours_within_1.25_times_its_shortest_bonds_A": {"Mo": [2.15, 2.15, 2.2, 2.21, 2.23, 2.3, 2.32]}, "widening_over_the_clean_boundary_A": 0.05, "grains'_slide_from_the_start_A": 0.11, "largest_change_in_a_distance_under_3.5_A_from_the_start_A": 0.29, "guest's_Bader_charge_e": -1.52}}, {"guests_per_nm2": 2.37, "guests'_spacing_along_their_rows_and_between_those_A": [5.2, 8.1], "doubts": ["Some of these results are doubtful; see the notes after them."], "results": {"r²SCAN": {"specific_resistance_fOhm_m2": 0.968, "conductance_per_fOhm_m2": 0.5612, "perfect_crystal's_ballistic_conductance_per_fOhm_m2": 1.23, "percent_of_channels_reflected": 54.3, "program's_estimate_of_the_k_sum's_error_in_the_conductance_percent": 0.8}, "PBEsol": {"specific_resistance_fOhm_m2": 0.915, "conductance_per_fOhm_m2": 0.5865, "perfect_crystal's_ballistic_conductance_per_fOhm_m2": 1.27, "percent_of_channels_reflected": 53.7, "program's_estimate_of_the_k_sum's_error_in_the_conductance_percent": 0.8}, "LAK": {"specific_resistance_fOhm_m2": 1.04, "conductance_per_fOhm_m2": 0.5303, "perfect_crystal's_ballistic_conductance_per_fOhm_m2": 1.19, "percent_of_channels_reflected": 55.3, "program's_estimate_of_the_k_sum's_error_in_the_conductance_percent": 0.8}}, "clean_boundary's_specific_resistance_fOhm_m2": {"r²SCAN": 0.891, "PBEsol": 0.842, "LAK": 0.956}, "added_resistance_fOhm_m2": {"r²SCAN": 0.078, "PBEsol": 0.074, "LAK": 0.086}, "added_as_percent_of_the_clean": {"r²SCAN": 9, "PBEsol": 9, "LAK": 9}, "agreement": "All 3 methods with a value have it raise the resistance, by 9%.", "in_r²SCAN": {"guest's_neighbours_within_1.25_times_its_shortest_bonds_A": {"Mo": [2.16, 2.18, 2.2, 2.23, 2.23, 2.28, 2.28]}, "widening_over_the_clean_boundary_A": 0.09, "grains'_slide_from_the_start_A": 0.11, "largest_change_in_a_distance_under_3.5_A_from_the_start_A": 0.11, "guest's_Bader_charge_e": -1.51}, "notes_on_the_results": {"doubts": ["In LAK: the program didn't reach its target for the k-points."]}}, {"guests_per_nm2": 4.75, "guests'_spacing_along_their_rows_and_between_those_A": [4.5, 4.7], "results": {"r²SCAN": {"specific_resistance_fOhm_m2": 1.12, "conductance_per_fOhm_m2": 0.5183, "perfect_crystal's_ballistic_conductance_per_fOhm_m2": 1.23, "percent_of_channels_reflected": 57.8, "program's_estimate_of_the_k_sum's_error_in_the_conductance_percent": 0.8}, "PBEsol": {"specific_resistance_fOhm_m2": 1.06, "conductance_per_fOhm_m2": 0.5392, "perfect_crystal's_ballistic_conductance_per_fOhm_m2": 1.27, "percent_of_channels_reflected": 57.4, "program's_estimate_of_the_k_sum's_error_in_the_conductance_percent": 0.8}, "LAK": {"specific_resistance_fOhm_m2": 1.17, "conductance_per_fOhm_m2": 0.4964, "perfect_crystal's_ballistic_conductance_per_fOhm_m2": 1.18, "percent_of_channels_reflected": 58.1, "program's_estimate_of_the_k_sum's_error_in_the_conductance_percent": 0.7}}, "clean_boundary's_specific_resistance_fOhm_m2": {"r²SCAN": 0.891, "PBEsol": 0.842, "LAK": 0.956}, "added_resistance_fOhm_m2": {"r²SCAN": 0.225, "PBEsol": 0.223, "LAK": 0.214}, "added_as_percent_of_the_clean": {"r²SCAN": 25, "PBEsol": 27, "LAK": 22}, "agreement": "All 3 methods with a value have it raise the resistance, by 22% to 27%.", "in_r²SCAN": {"guest's_neighbours_within_1.25_times_its_shortest_bonds_A": {"Mo": [2.1, 2.17, 2.22, 2.27, 2.27, 2.27, 2.38]}, "widening_over_the_clean_boundary_A": 0.13, "grains'_slide_from_the_start_A": 0.1, "largest_change_in_a_distance_under_3.5_A_from_the_start_A": 0.28, "guest's_Bader_charge_e": -1.51}}], "the_boundary": {"about": "In r²SCAN, for the clean boundary in the periodic bicrystal. A bond joins atoms within 3.8 Å. An atom is disturbed if its neighbours lie, as a root mean square, over a tenth of the shortest bond from their places in either grain.", "lattice_constants_A": [3.151, 3.151, 3.151], "energy_J_m2": 2.092, "excess_volume_A3_per_A2": 0.28, "repeat's_area_A2": 21.1, "the_boundary's_plane_is": "no mirror or glide plane", "disturbed_atoms_per_nm2": 28.5, "net_bonds_missing_per_nm2": 14.2, "shortest_distances_A": {"bicrystal": {"Mo–Mo": 2.55}, "bulk": {"Mo–Mo": 2.73}}}, "structure_at_4.75_guests_per_nm2": {"guest's_place_among_the_atoms_between_counted_from_0": 13, "repeat_in_the_plane_A": [[4.4559, 0.0, 0.0], [-2.2279, 4.7262, 0.0]], "lower_crystal": {"fills_the_heights_below_A": 3.945, "vectors_A": [[-4.4559, 0.0, 0.0], [-2.2279, -4.7262, 0.0], [2.2279, 2.1005, 0.7426]], "atoms_A": [["Mo", -1.112, 3.733, 6.544]]}, "atoms_between_A": [["Mo", 3.344, 2.152, 4.315], ["Mo", 1.116, 4.25, 5.048], ["Mo", 1.116, 1.622, 5.799], ["Mo", -1.112, 3.723, 6.536], ["Mo", 3.343, 1.096, 7.302], ["Mo", 1.116, 3.202, 8.019], ["Mo", 1.115, 0.576, 8.765], ["Mo", -1.113, 2.675, 9.506], ["Mo", 3.343, 0.024, 10.264], ["Mo", 1.112, 2.163, 10.982], ["Mo", -1.11, 4.217, 11.675], ["Mo", 3.338, 1.676, 12.446], ["Mo", 1.108, 0.924, 13.775], ["N", -1.216, 3.484, 13.82], ["Mo", 1.153, 3.653, 13.95], ["Mo", 3.336, 1.641, 15.138], ["Mo", -1.11, 4.214, 15.911], ["Mo", 1.115, 2.15, 16.597], ["Mo", 3.345, 0.014, 17.322], ["Mo", -1.11, 2.65, 18.078], ["Mo", 1.116, 0.555, 18.824], ["Mo", 1.117, 3.181, 19.567], ["Mo", 3.345, 1.08, 20.29], ["Mo", -1.111, 3.709, 21.047], ["Mo", 1.117, 1.61, 21.789], ["Mo", 1.117, 4.238, 22.537], ["Mo", 3.345, 2.14, 23.273]], "upper_crystal": {"fills_the_heights_above_A": 23.64, "vectors_A": [[4.4559, 0.0, 0.0], [2.2279, 4.7262, 0.0], [-2.2279, -2.1005, 0.7426]], "atoms_A": [["Mo", 3.344, 1.096, 20.299]]}}, "run_times": ["r²SCAN relaxation between two leads, in our DFT code, 2 runs (44 to 45 atoms): 60 to 162 s each on 16 vCPUs (AMD EPYC).", "r²SCAN relaxation of a bicrystal and its third vector, in our DFT code, 2 runs (144 to 145 atoms): 18 to 26 s each on one H200.", "r²SCAN relaxation between two leads, in our DFT code, 2 runs (89 to 177 atoms): 14 to 33 s each on one H200.", "r²SCAN transmission in our DFT code, 2 runs (133 to 265 atoms): 442 to 3,756 s each on one H200.", "PBEsol transmission in our DFT code, 2 runs (133 to 265 atoms): 365 to 3,280 s each on one H200.", "LAK transmission in our DFT code, 2 runs (133 to 265 atoms): 236 to 4,955 s each on one H200.", "r²SCAN transmission in our DFT code, 2 runs (66 to 67 atoms): 10,603 to 13,092 s each on 32 vCPUs (AMD EPYC, Intel Xeon).", "PBEsol transmission in our DFT code, 2 runs (66 to 67 atoms): 9,907 to 10,125 s each on 32 vCPUs (AMD EPYC, Intel Xeon).", "LAK transmission in our DFT code, 2 runs (66 to 67 atoms): 8,804 to 22,579 s each on 32 vCPUs (AMD EPYC).", "r²SCAN relaxation of a bicrystal and its third vector, in our DFT code, 4 runs (36 to 73 atoms): 45 to 146 s each on 16 vCPUs (AMD EPYC)."]}